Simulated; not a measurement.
{"formula": "HoTe2O5Cl", "space_group": "P-1", "property": "effective masses", "method": {"name": "r²SCAN+rVV10 without spin–orbit coupling or phonons, as the bare bands' conductivity masses, averaged over each edge's carriers at 300 K", "program": "Our DFT code and BoltzTraP2 26.3.1", "known_error": "We have no test with 4f electrons in the core, and in our tests against HSE06 with spin–orbit coupling, r²SCAN's mean masses were 8% off for the electrons of 12 semiconductors and 13% off for the holes of nine, which were mostly too light."}, "notes": ["A carrier's mass is the harmonic mean over directions.", "The distance to the next band is the least at one k-point, among the states within 0.1 eV of the edge.", "Spin–orbit coupling on its heavy atoms can change the masses markedly.", "Real 4f levels, which are left out, can lie within the gap, and then take the place of a band edge.", "Coordinates of k are in the reciprocal axes of the conventional cell.", "The remaining notes are on the crystal's structure and ground state.", "Ho is calculated as trivalent, with its 4f electrons held in the core, so their moment and levels are left out. Its PAW file is pslibrary's, regenerated with an added f projector that was set by agreement with VASP.", "The gap in r²SCAN+rVV10 is usually too narrow, but the 4f levels that are left out, above all Pr's and Tb's, can really lie inside a wide gap, and make the real one narrower still.", "The ground state's values with spin–orbit coupling are our DFT code's without it, plus the changes that VASP finds in r²SCAN, since our DFT code can't add it with our PAW files that hold 4f electrons in the core."], "structure": {"cell": {"a": 7.557, "b": 7.885, "c": 10.084, "alpha": 100.74, "beta": 98.82, "gamma": 91.75}, "sites": [["Ho", "2i", 0.2393, 0.4894, 0.4512], ["Ho", "2i", 0.2541, 0.0065, 0.5189], ["Te", "2i", 0.0055, 0.079, 0.2333], ["Te", "2i", 0.1674, 0.3767, 0.765], ["Te", "2i", 0.3797, 0.7905, 0.2325], ["Te", "2i", 0.4448, 0.7556, 0.762], ["Cl", "2i", 0.173, 0.4247, 0.1539], ["Cl", "2i", 0.3327, 0.1027, 0.9203], ["O", "2i", 0.0321, 0.0756, 0.6449], ["O", "2i", 0.057, 0.4551, 0.6111], ["O", "2i", 0.1685, 0.2039, 0.383], ["O", "2i", 0.1745, 0.9139, 0.1599], ["O", "2i", 0.224, 0.7998, 0.656], ["O", "2i", 0.2865, 0.7422, 0.3854], ["O", "2i", 0.3225, 0.5865, 0.844], ["O", "2i", 0.342, 0.2774, 0.659], ["O", "2i", 0.4712, 0.0061, 0.3535], ["O", "2i", 0.4907, 0.5978, 0.611]], "relaxed_in": "r²SCAN+rVV10", "starting_structure": "a measured one from the Crystallography Open Database"}, "values": {"electron_mass_mₑ": 0.89, "electron_masses_by_direction_mₑ": {"at 8° from [110]": 0.53, "at 4° from [1−10]": 0.93, "at 7° from c": 2.5}, "electron_mass_within_layers_mₑ": 0.68, "electron_density_of_states_mass_mₑ": 1.0, "effective_density_of_conduction_states_at_300_K_per_cm3": 2.5e+19, "conduction_bottom_at": "zone-boundary point k = (0, 0, 0.5)", "distance_to_the_next_conduction_band_eV": 0.08, "hole_mass_mₑ": 1.1, "hole_masses_by_direction_mₑ": {"at 13° from [110]": 0.48, "at 11° from [1−10]": 1.5, "at 4° from the normal to the ab plane": 11}, "hole_mass_within_layers_mₑ": 0.73, "hole_density_of_states_mass_mₑ": 1.6, "effective_density_of_valence_states_at_300_K_per_cm3": 5.2e+19, "valence_top_at": "zone-boundary point k = (0, 0, 0.5)", "distance_to_the_next_valence_band_eV": 0.06}, "ground_state": {"method": "r²SCAN+rVV10", "program": "our DFT code", "energy_above_hull_meV_per_atom": 0, "magnetic_order_without_4f_moments": "none"}, "run_times": {"this_property": ["Our DFT code, r²SCAN+rVV10 single point with band energies, 5 runs (36 atoms, 18 k-points): from 25 s (bands at 51 k-points) to 84 s (bands at 320 k-points) on 16 vCPUs (AMD EPYC), summing to 4.9 min.", "BoltzTraP2, band interpolation and Boltzmann transport (36 atoms, 8 bands, 567 irreducible k-points): 9 s on 4 vCPUs (AMD EPYC).", "Together these used 80 vCPU-minutes."]}}